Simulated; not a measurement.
{"formula": "Ca2CuO2I", "space_group": "R-3m", "property": "band gap", "method": {"name": "HSE06, without phonons or spin–orbit coupling, but for the values that name the coupling", "program": "dft", "known_error": "In our tests on 80 compounds of Cu or Ag, HSE06 missed the measured gap by 0.35 eV on average, and was usually too narrow."}, "notes": ["The change that spin–orbit coupling makes to the gap is from HSE06 made self-consistent with it.", "Coordinates of k are in the reciprocal axes of the conventional cell.", "The remaining notes are on the crystal's structure and ground state.", "r²SCAN binds monovalent Cu in oxides too weakly against divalent Cu and the metal, by about 0.1 eV for each Cu atom in our test against measurement. So it makes Cu₂O unstable against CuO and Cu, though the real one is stable. r²SCAN binds monovalent Cu in halides too weakly against divalent Cu and the metal, by 0.3 to 0.5 eV for each Cu atom in our tests against measurement. So it makes the real CuCl, CuBr and CuI unstable, and halides with less Cu too stable."], "structure": {"cell": {"a": 3.851, "c": 28.872}, "sites": [["Ca", "6c", 0, 0, 0.2512], ["Cu", "3a", 0, 0, 0], ["O", "6c", 0, 0, 0.0623], ["I", "3b", 0, 0, 0.5]], "relaxed_in": "r²SCAN", "starting_structure": "a calculated one from the Alexandria database"}, "values": {"band_gap_eV": 3.55, "gap_type": "indirect", "valence_top_at": "zone-boundary point k = (0, 0, 1.5)", "conduction_bottom_at": "zone-boundary point k = (0.5, 0, 0.5)", "least_direct_gap_eV": 3.81, "least_direct_gap_at": "Γ", "band_gap_with_spin_orbit_eV": 3.16, "least_direct_gap_with_spin_orbit_eV": 3.41}, "ground_state": {"method": "r²SCAN", "program": "dft", "energy_above_hull_meV_per_atom": 65, "band_gap_eV": 2.87, "band_gap_with_spin_orbit_eV": 2.57, "magnetic_order": "none"}, "run_times": {"this_property": ["HSE06 single point with band energies, 2 runs (6 atoms, bands at 2 k-points): 11 s (49 k-points) and 18 s (100 k-points) on 16 vCPUs (Intel Xeon).", "HSE06+SOC single point with band energies (6 atoms, 49 k-points, bands at 2 k-points): 72 s on 16 vCPUs (Intel Xeon).", "Together these used 27 vCPU-minutes."]}}